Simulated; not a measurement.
{"fragment": "F", "formula": "F", "face": "Ir(111)", "about": "Part of a network of reactions for the thermal atomic layer deposition of Ir on itself. The slab was cut from the crystal at rev-vdW-DF2's lattice (a = 3.859 Å), and is 11.1 Å thick, with its lowest 67% of atoms held. In rev-vdW-DF2's tests of this slab with Cl, CO and an adatom, a finer k-mesh than the energies' moved an energy of adsorption by up to 0.02 eV (1.0%), a wider cell (where the site was the same) by 0.05 eV (2.3%), and more held layers by 0.06 eV (2.9%), where the percentages are of those energies' mean size.", "method": "Plane-wave PAW DFT. rev-vdW-DF2 made the structures and vibrations, from starts that learned potentials proposed, and r²SCAN+rVV10, optB88-vdW and RPBE are single points on those structures. optB88-vdW is close kin to rev-vdW-DF2, so their agreement shows little, and RPBE has no dispersion, so it binds large fragments too weakly. A star marks what is adsorbed. Each fragment is alone in its cell on a clean face, where a film that grows is crowded and rough. Energies are electronic, with no zero-point energy unless they say so. The slab is Ir96, with its lowest 64 atoms held, in a cell of 1.03 nm² by 27.5 Å, with a dipole correction. Its k-mesh is 2×2 shifted for structures and 3×3 shifted for energies, which are extrapolated from a Gaussian smearing of 0.2 eV. Each energy had a search for lower electronic states. rev-vdW-DF2's also tested for a magnet, and the other methods have spin only where it found one. Free molecules and solids were relaxed in rev-vdW-DF2 too, in cells and meshes of their own, and each method has one cutoff for them and the slab. Atoms count as bonded within 1.22 times the sum of their covalent radii plus 0.1 Å, and hollows of different stacking aren't told apart. Wavenumbers are with the slab held still, so by the reduced mass the stretch of a bond to one of its atoms is too low, by up to about half where that atom is much the lighter.", "search": "The learned potential PET-MAD relaxed 32 starts, which were made by docking it at random sites. Another learned potential relaxed 48 more starts. DFT relaxed 2 of the proposed structures.", "known_errors": ["Against 9 binding energies of H, O and small molecules on Ru, Rh and Ir, derived from measurements, the mean absolute error was 0.33 eV (29% of the mean size) in rev-vdW-DF2, 0.49 (43%) in r²SCAN+rVV10, 0.33 (29%) in optB88-vdW and 0.29 (25%) in RPBE. In rev-vdW-DF2, all of them were too strong. RPBE's error is mostly that of NH₃ and two alkanes, which it binds too weakly or not at all. In rev-vdW-DF2, 7 differences between them of over 0.2 eV (0.61 on average) were 25% off, and 100% had the right sign. So rev-vdW-DF2 missed our pass mark (0.2 eV and 25%, with differences under 50% off and 85% right in sign). Trends between faces are barely tested. No measured case had a halogen, a precursor or a large ligand, or was on Mo or a compound.", "A random 75 early fragments were searched again, about three times as hard and from another seed. In rev-vdW-DF2 that found a state over 0.1 eV lower (3% of a mean formation energy) in 6 of them, by at most 0.8 eV. The larger ones among them had had about 50 to 65 starts on PET-MAD, where later ones have 112."], "adsorption_energy_eV": {"reaction": "F(g) → F*", "unpaired_electrons_in_the_gas": 1, "rev-vdW-DF2": -3.64, "r²SCAN+rVV10": -3.52, "optB88-vdW": -3.62, "RPBE": -3.18, "range": "0.46 eV, 13% of their mean size (0.12 eV without RPBE)", "signs": "agree"}, "formation_energy_eV": {"reaction": "HF(g) → F* + 0.5 H2(g)", "rev-vdW-DF2": 0.25, "r²SCAN+rVV10": 0.16, "optB88-vdW": 0.18, "RPBE": 0.5, "range": "0.34 eV, 125% of their mean size (0.09 eV without RPBE)", "signs": "agree"}, "desorption": {"about": "Whole, by detailed balance with an ideal gas, assuming that every collision sticks with no barrier, on 15 sites a nm². It may react sooner. The adsorbate's atoms vibrate harmonically on a rigid slab, with imaginary modes and those under 50 cm⁻¹ raised to that, which understates the entropy of what is loosely bound.", "°C": [200, 300, 400], "rev-vdW-DF2_zero_point_change_on_adsorbing_eV": 0.04, "free_energy_of_adsorption_at_10_Pa_eV": {"rev-vdW-DF2": [-2.65, -2.44, -2.24], "r²SCAN+rVV10": [-2.52, -2.32, -2.12], "optB88-vdW": [-2.62, -2.42, -2.22], "RPBE": [-2.19, -1.99, -1.79]}, "log10_rate_constant_per_s": {"rev-vdW-DF2": [-23.9, -17.3, -12.6], "r²SCAN+rVV10": [-22.6, -16.2, -11.7], "optB88-vdW": [-23.7, -17.1, -12.4], "RPBE": [-19.1, -13.3, -9.2], "range": [4.8, 4.0, 3.4], "range_without_RPBE": [1.3, 1.1, 0.9]}}, "in_rev-vdW-DF2": {"bonded": "F to 1 Ir", "bonds_to_the_slab_Å": {"F1–Ir(s)": [1.96]}, "bader_charge_e": -0.57, "work_function_eV": {"clean": 5.75, "with_it": 6.08}, "d_band_centre_of_the_bonded_atoms_when_clean_eV": -2.13, "largest_move_of_a_slab_atom_Å": 0.07, "wavenumbers_cm-1": "107 107 497", "poses_and_their_eV_above_it_on_the_structures_mesh": [["F to 1 Ir", 0.0], ["F to 2 Ir", 0.24]], "structure_Å": "F1 0.00 0.00 2.03; Ir(s) -0.01 0.01 0.07"}, "run_times": ["a search for a fragment's poses with the learned potential PET-MAD (97 atoms): 52 s on 16 vCPUs (AMD EPYC).", "relaxations with a learned potential, and not DFT (97 atoms): 3 s on one shared H100.", "rev-vdW-DF2 relaxation of a slab, 3 runs (96 to 97 atoms): 58 to 64 s each on 16 vCPUs (AMD EPYC).", "rev-vdW-DF2 single point on a slab, with a search for lower electronic states, 3 runs (96 to 97 atoms): 30 to 457 s each on 16 vCPUs (AMD EPYC).", "r²SCAN+rVV10 single point on a slab, with a search for lower electronic states, 2 runs (96 to 97 atoms): 198 to 206 s each on 16 vCPUs (AMD EPYC).", "optB88-vdW single point on a slab, with a search for lower electronic states, 2 runs (96 to 97 atoms): 52 to 58 s each on 16 vCPUs (AMD EPYC).", "RPBE single point on a slab, with a search for lower electronic states, 2 runs (96 to 97 atoms): 39 to 45 s each on 16 vCPUs (AMD EPYC).", "rev-vdW-DF2 force constants of an adsorbate by finite differences in the DFT code (97 atoms): 130 s on 16 vCPUs (AMD EPYC)."]}